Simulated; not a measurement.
{"series": "Adatoms on Cu(111) with Zn in a quarter of its top layer", "what_changes": "the adatom", "about": "These values are gathered from the members' own records, and the series may have further members that aren't given here. A pair of members is compared in the methods that have both. The methods disagree on it if two put it in opposite orders, each by more than any stated margin, and it's otherwise too close to tell if one is within that margin. Signs are counted likewise. A percentage is null where the mean size is within the margin. Agreement between methods doesn't show that they're right.", "quantities": [{"quantity": "barrier for hopping, in the easiest direction, in eV", "methods_and_checks": ["Plane-wave PAW in the DFT code. Sites and paths were searched on a learned potential that was corrected to each member's first method, and were converged in every semilocal one, while any hybrid's values are single points. A barrier for hopping is the highest saddle on the lowest route that was found from the adatom's lowest site to a copy of it, less that site's energy. On flat faces, mostly of metals, r²SCAN+rVV10's barriers have a median error of 26% against 87 measurements, which misses our mark of 20%. No strained, capped, alloyed or partly covered metal was among them."], "members": [{"member": "Co", "r²SCAN+rVV10": 0.225, "PBEsol": 0.186, "RPBE": 0.208}, {"member": "Cu", "r²SCAN+rVV10": 0.205, "PBEsol": 0.211, "RPBE": 0.185}, {"member": "Mo", "r²SCAN+rVV10": 0.196, "PBEsol": 0.233, "RPBE": 0.181}, {"member": "Ru", "r²SCAN+rVV10": 0.19, "PBEsol": 0.189, "RPBE": 0.166}, {"member": "W", "r²SCAN+rVV10": 0.25, "PBEsol": 0.293, "RPBE": 0.228}], "agreement": {"margin": 0.02, "all methods": {"on_each_member's_sign": {"agree": 5, "disagree": 0}, "on_each_pair's_order": {"agree": 3, "disagree": 2, "too_close_to_tell": 5}}, "PBEsol against r²SCAN+rVV10": {"on_each_member's_sign": {"agree": 5, "disagree": 0}, "on_each_pair's_order": {"agree": 4, "disagree": 1, "too_close_to_tell": 5}, "mean_difference": 0.0092, "mean_absolute_difference_as_percent_of_the_mean_size": 11.8, "mean_absolute_difference_in_changes_between_members_as_percent_of_their_mean_size": 135.6}, "RPBE against r²SCAN+rVV10": {"on_each_member's_sign": {"agree": 5, "disagree": 0}, "on_each_pair's_order": {"agree": 5, "disagree": 0, "too_close_to_tell": 5}, "mean_difference": -0.0196, "mean_absolute_difference_as_percent_of_the_mean_size": 9.2, "mean_absolute_difference_in_changes_between_members_as_percent_of_their_mean_size": 15.4}}}, {"quantity": "adsorption energy, in eV", "methods_and_checks": ["Plane-wave PAW in the DFT code. Sites and paths were searched on a learned potential that was corrected to each member's first method, and were converged in every semilocal one, while any hybrid's values are single points. An adsorption energy is from the clean slab and the free atom, and is negative where the atom binds. Against 26 measured adsorption energies of metal atoms, nearly all on metals, r²SCAN+rVV10's median error is 26% (0.53 eV; always guessing the measured median gives 15%), and it binds too strongly in 21. That misses our mark of 10%."], "members": [{"member": "Co", "r²SCAN+rVV10": -3.1, "PBEsol": -3.379, "RPBE": -2.38}, {"member": "Cu", "r²SCAN+rVV10": -3.115, "PBEsol": -3.068, "RPBE": -2.275}, {"member": "Mo", "r²SCAN+rVV10": -2.523, "PBEsol": -2.941, "RPBE": -2.02}, {"member": "Ru", "r²SCAN+rVV10": -3.592, "PBEsol": -4.234, "RPBE": -2.978}, {"member": "W", "r²SCAN+rVV10": -3.23, "PBEsol": -3.751, "RPBE": -2.708}], "agreement": {"margin": 0.02, "all methods": {"on_each_member's_sign": {"agree": 5, "disagree": 0}, "on_each_pair's_order": {"agree": 9, "disagree": 0, "too_close_to_tell": 1}}, "PBEsol against r²SCAN+rVV10": {"on_each_member's_sign": {"agree": 5, "disagree": 0}, "on_each_pair's_order": {"agree": 9, "disagree": 0, "too_close_to_tell": 1}, "mean_difference": -0.363, "mean_absolute_difference_as_percent_of_the_mean_size": 12.3, "mean_absolute_difference_in_changes_between_members_as_percent_of_their_mean_size": 71.4}, "RPBE against r²SCAN+rVV10": {"on_each_member's_sign": {"agree": 5, "disagree": 0}, "on_each_pair's_order": {"agree": 9, "disagree": 0, "too_close_to_tell": 1}, "mean_difference": 0.64, "mean_absolute_difference_as_percent_of_the_mean_size": 20.6, "mean_absolute_difference_in_changes_between_members_as_percent_of_their_mean_size": 38.4}}}]}